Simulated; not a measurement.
{"fragment": "AlH(acac)", "formula": "AlC5H8O2", "abbreviations": {"acac": "acetylacetonate, C5H7O2"}, "face": "NiAl(110)", "about": "Part of a network of reactions for the thermal atomic layer deposition of NiAl on itself. The slab was cut from the crystal at rev-vdW-DF2's lattice (a = 2.881 Å), and is 6.2 Å thick, with its lowest 50% of atoms held and Al and Ni outermost. In rev-vdW-DF2 it had the lowest surface energy of 8 endings of 5 low-index faces that aren't polar, each in its smallest cell, at chemical potentials midway between those of the film's equilibria with its two neighbouring solids. In rev-vdW-DF2's tests of this slab with Cl, CO and an adatom, a finer k-mesh than the energies' moved an energy of adsorption by up to 0.02 eV (1.2%), a wider cell (where the site was the same) by 0.01 eV (1.1%), and more held layers by 0.04 eV (2.9%), where the percentages are of those energies' mean size.", "method": "Plane-wave PAW DFT. rev-vdW-DF2 made the structures and vibrations, from starts that learned potentials proposed, and r²SCAN+rVV10, optB88-vdW and RPBE are single points on those structures. optB88-vdW is close kin to rev-vdW-DF2, so their agreement shows little, and RPBE has no dispersion, so it binds large fragments too weakly. A star marks what is adsorbed. Each fragment is alone in its cell on a clean face, where a film that grows is crowded and rough. Energies are electronic, with no zero-point energy unless they say so. The slab is Al32Ni32, with its lowest 32 atoms held, in a cell of 0.94 nm² by 25 Å, with a dipole correction. Its k-mesh is 2×2 shifted for structures and 3×3 for energies, which are extrapolated from a Gaussian smearing of 0.2 eV. Each energy had a search for lower electronic states. rev-vdW-DF2's also tested for a magnet, and the other methods have spin only where it found one. Free molecules and solids were relaxed in rev-vdW-DF2 too, in cells and meshes of their own, and each method has one cutoff for them and the slab. Atoms count as bonded within 1.22 times the sum of their covalent radii plus 0.1 Å, and hollows of different stacking aren't told apart. Wavenumbers are with the slab held still, so by the reduced mass the stretch of a bond to one of its atoms is too low, by up to about half where that atom is much the lighter.", "search": "The learned potential PET-MAD relaxed 112 starts, which were made by docking it at random sites. It then tried 96 changes to the lowest. Another learned potential relaxed 144 more starts. DFT relaxed 5 of the proposed structures.", "known_errors": ["Against 9 binding energies of H, O and small molecules on Ru, Rh and Ir, derived from measurements, the mean absolute error was 0.33 eV (29% of the mean size) in rev-vdW-DF2, 0.49 (43%) in r²SCAN+rVV10, 0.33 (29%) in optB88-vdW and 0.29 (25%) in RPBE. In rev-vdW-DF2, all of them were too strong. RPBE's error is mostly that of NH₃ and two alkanes, which it binds too weakly or not at all. In rev-vdW-DF2, 7 differences between them of over 0.2 eV (0.61 on average) were 25% off, and 100% had the right sign. So rev-vdW-DF2 missed our pass mark (0.2 eV and 25%, with differences under 50% off and 85% right in sign). Trends between faces are barely tested. No measured case had a halogen, a precursor or a large ligand, or was on Mo or a compound.", "In all 26 whole reactions that were checked against tabulated enthalpies (of metal halides, carbonyls and RuO₄), all four methods put the way from the gaseous precursor to the film too far uphill, by a mean 1.6 to 1.9 eV a molecule (47% to 57% of the mean size). Their spread doesn't show this error, and how it's shared among the steps is unknown.", "A random 75 early fragments were searched again, about three times as hard and from another seed. In rev-vdW-DF2 that found a state over 0.1 eV lower (3% of a mean formation energy) in 6 of them, by at most 0.8 eV. The larger ones among them had had about 50 to 65 starts on PET-MAD, where later ones have 112."], "first_starts_that_became_something_else_on_PET-MAD": {"Al(acac)* + H*": 19, "AlH(CH3C(O)CC(CH3)O)* + H*": 2, "AlH(cyclo[C(CH3)(O)C(CH3)(O)CH])*": 1}, "formation_energy_eV": {"reaction": "Al(solid) + 5 CH4(g) + 2 H2O(g) → AlH(acac)* + 8 H2(g)", "rev-vdW-DF2": 2.44, "r²SCAN+rVV10": 2.79, "optB88-vdW": 2.15, "RPBE": 4.2, "range": "2.05 eV, 71% of their mean size (0.64 eV without RPBE)", "signs": "agree"}, "in_rev-vdW-DF2": {"bonded": "Al to 2 Al and 2 Ni; H to 1 Ni", "bonds_to_the_slab_Å": {"Al1–Ni(s)": [2.38, 2.38], "Al1–Al(s)": [2.86, 2.91], "H16–Ni(s)": [1.59]}, "own_bonds_Å": {"C2–C6": 1.49, "Al1–O7": 1.83, "C6–O7": 1.3, "C6–C8": 1.4, "C8–C10": 1.4, "C10–C11": 1.49, "Al1–O15": 1.83, "C10–O15": 1.3, "Al1–H16": 1.81}, "bader_charge_e": 0.65, "bader_charges_e": {"Al1": 2.13, "C2": 0.01, "C6": 0.72, "O7": -1.31, "C8": -0.05, "C10": 0.72, "C11": 0.02, "O15": -1.31}, "work_function_eV": {"clean": 4.89, "with_it": 3.42}, "d_band_centre_of_the_bonded_atoms_when_clean_eV": -1.53, "largest_move_of_a_slab_atom_Å": 0.29, "wavenumbers_cm-1": "12 22 39 83 96 114 127 151 160 173 240 265 370 377 392 412 528 530 611 636 689 785 932 934 995 1000 1006 1012 1015 1168 1283 1337 1346 1355 1407 1411 1421 1426 1475 1507 1518 2912 2930 2991 2997 3054 3055 3120", "poses_and_their_eV_above_it_on_the_structures_mesh": [["Al to 2 Al and 2 Ni; H to 1 Ni", 0.0], ["Al to 2 Al and 2 Ni; H to 1 Ni", 0.06], ["Al to 1 Al and 1 Ni; H to 1 Al", 0.26]], "structure_Å": "Al1 0.00 0.00 1.87; C2 3.33 -0.23 4.17; H3 3.29 -1.26 4.55; H4 3.78 0.43 4.92; H5 3.96 -0.24 3.27; C6 1.96 0.21 3.77; O7 1.32 -0.61 2.99; C8 1.41 1.43 4.19; H9 2.01 2.07 4.84; C10 0.10 1.83 3.90; C11 -0.48 3.09 4.44; H12 -0.64 3.79 3.60; H13 0.17 3.56 5.19; H14 -1.47 2.89 4.87; O15 -0.69 1.15 3.12; H16 -1.11 -1.41 1.69; Al(s) -1.84 1.13 -0.07; Al(s) 1.61 -1.33 -0.09; Ni(s) 0.69 1.04 -0.15; Ni(s) -0.97 -1.27 0.11"}, "run_times": ["a search for a fragment's poses with the learned potential PET-MAD (80 atoms): 948 s on 16 vCPUs (AMD EPYC).", "relaxations with a learned potential, and not DFT (80 atoms): 14 s on one shared H100.", "rev-vdW-DF2 relaxation of a slab, 6 runs (64 to 80 atoms): 23 to 490 s each on 16 vCPUs (AMD EPYC).", "rev-vdW-DF2 single point on a slab, with a search for lower electronic states, 3 runs (64 to 80 atoms): 12 to 239 s each on 16 vCPUs (AMD EPYC).", "r²SCAN+rVV10 single point on a slab, with a search for lower electronic states, 2 runs (64 to 80 atoms): 68 to 146 s each on 16 vCPUs (AMD EPYC).", "optB88-vdW single point on a slab, with a search for lower electronic states, 2 runs (64 to 80 atoms): 25 to 45 s each on 16 vCPUs (AMD EPYC).", "RPBE single point on a slab, with a search for lower electronic states, 2 runs (64 to 80 atoms): 17 to 31 s each on 16 vCPUs (AMD EPYC).", "rev-vdW-DF2 force constants of an adsorbate by finite differences in the DFT code, 3 runs (80 atoms): 429 to 588 s each on 16 vCPUs (AMD EPYC)."]}